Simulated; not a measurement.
{"formula": "Ca2FeTeO6", "space_group": "P-1", "property": "orbital make-up of the electronic states", "method": {"name": "r²SCAN+U (U = 2.5 eV on Fe), with Löwdin's projections of the states", "program": "our DFT code", "known_error": "In our tests on eleven compounds of Cr to Ni, VASP's U, which acts on other orbitals than our DFT code's, gave the d states 1 to 9 points more of the valence edge, in one made the lowest empty state another band's, and moved the d states' centre up by up to 0.4 eV and the anion's p down by up to 0.6 in the five where those were compared, while another choice of orbitals often changes a share by 10 to 60% of itself."}, "notes": ["Our DFT code projects the states on free atoms' orbitals, made orthogonal by Löwdin's method, and our own script averages over energy, so counts and shares are approximate.", "A shell's centre is the mean energy of the middle 80% of its filled states, over all its element's atoms, and its marks are the means around their 10% and 90% points. Its count includes its share of the bonds, so a formally empty shell has one too.", "What a shell has below the lowest energy that is counted, as in the 2s bands of N, O and F, is left out, so its count can be short.", "Energies are from the valence-band top, and states are counted down to −12 eV, or −17 for Te 5s. A shell may have gaps between its marks, so its centre is a mean and needn't be a level. Weight in a distant band can pull a mark far out, and the centre too.", "The U lowers the filled states of the shell that it acts on and raises the empty ones, so these figures depend on its size.", "The shares of the highest filled and the lowest empty state are means over any states that are degenerate with them. Those within 0.3 eV can differ, since a flatter band nearby can outweigh that state.", "The empty d shell of Ca is projected on for the shares, and not for the counts.", "The d shell of Ca is wide enough to take in part of the neighbours' states, so its weight in the filled states can be too high.", "These states are calculated without spin–orbit coupling, which would split Te 5p.", "The remaining notes are on the crystal's structure and ground state.", "In our tests on oxides, the gap in r²SCAN with a U missed measured ones by 0.5 eV on average, and was about as often too wide as too narrow.", "r²SCAN+U can choose the wrong magnetic order, or give one to a crystal that really has none."], "caution": "Some of these results are doubtful; see the notes after them.", "structure": {"cell": {"a": 5.531, "b": 5.502, "c": 5.529, "alpha": 118.97, "beta": 91.73, "gamma": 118.85}, "sites": [["Ca", "2i", 0.2704, 0.5022, 0.7416], ["Fe", "1a", 0, 0, 0], ["Te", "1f", 0.5, 0, 0.5], ["O", "2i", 0.1653, 0.538, 0.2834], ["O", "2i", 0.309, 0.1098, 0.3111], ["O", "2i", 0.3334, 0.1224, 0.8023]], "relaxed_in": "r²SCAN+U (U = 2.5 eV on Fe)", "starting_structure": "a calculated one from the Alexandria database"}, "values": {"filled_shells": {"Fe 3d": {"electrons_per_atom": 6.2, "centre_eV": -3.35, "lower_mark_eV": -6.0, "upper_mark_eV": -0.3}, "Te 5s": {"electrons_per_atom": 0.7, "centre_eV": -10.81, "lower_mark_eV": -11.1, "upper_mark_eV": -8.8}, "Te 5p": {"electrons_per_atom": 1.2, "centre_eV": -6.93, "lower_mark_eV": -7.6, "upper_mark_eV": -4.9}, "O 2p": {"electrons_per_atom": 5.2, "centre_eV": -3.83, "lower_mark_eV": -6.9, "upper_mark_eV": -2.1}}, "shares_within_0.3_eV_of_the_valence_band_top_percent": {"Fe 3d": 86, "O 2p": 11, "Ca 3d": 1, "Te 5s": 1, "the rest": 1}, "shares_within_0.3_eV_of_the_conduction_band_bottom_percent": {"O 2p": 30, "Te 5s": 24, "Ca 3d": 2, "Fe 3d": 1, "the rest": 42}, "shares_of_the_highest_filled_state_percent": {"Fe 3d": 77, "O 2p": 20, "Te 5s": 1, "Ca 3d": 1, "the rest": 1}, "shares_of_the_lowest_empty_state_percent": {"O 2p": 27, "Te 5s": 23, "Ca 3d": 1, "Fe 3d": 1, "the rest": 47}}, "ground_state": {"method": "r²SCAN+U", "program": "our DFT code", "energy_above_hull_meV_per_atom": 56, "magnetic_order": "antiferromagnetic"}, "notes_on_the_results": {"notes": ["The rest of the states lies in shells that aren't named, such as most elements' outer s, or in no orbital, as between the atoms. At the conduction-band bottom it is so large that the named shells are a poor description. Most metals' empty p shells aren't projected on, so their neighbours' counts and shares take in part of that weight.", "The remaining notes are on the crystal's structure and ground state.", "The electrons with a U may settle in several states, and this is the lowest that a search found in this cell."]}, "run_times": {"this_property": ["Our DFT code, r²SCAN+U single point with density of states, 2 runs (20 atoms, 100 k-points, 800-point k-mesh for the density of states, spin-polarised): 2.5 to 2.6 min each on 16 vCPUs (AMD EPYC).", "Of these, the runs added for the analysis of the shells (methods run: r²SCAN+U) used 41 vCPU-minutes.", "Of these, the runs added for the analysis of the band edges (methods run: r²SCAN+U) used 40 vCPU-minutes.", "A calculation may also rest on runs that weren't added for it."]}}